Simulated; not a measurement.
{"formula": "CeBiOSe2", "space_group": "P4/nmm", "property": "relaxed structure and formation energy", "method": {"name": "r²SCAN", "program": "dft", "known_error": "On layered and molecular crystals in our tests, it missed measured formation enthalpies by 0.09 eV per atom on average, and without dispersion forces made volumes 4% too large."}, "notes": ["A learned potential took the relaxation's first steps, and DFT finished it. No distortion of lower symmetry was looked for, except any that an order of spins or orbitals brings, so the crystal may be unstable against one.", "The values with spin–orbit coupling rest on a further run, with no atom moved and the spins started along c. All the others leave it out. In our tests on four compounds of Pb, formation energies lay 0.12 eV per atom below measured enthalpies on average without the coupling, and 0.03 below with it.", "The hull is built from a list of measured and predicted phases of these elements, in the same method. Most of those were relaxed by a learned potential and then loosely by DFT, which in a few left the potential's cell as it was.", "Without spin–orbit coupling, which lowers free atoms of Tl, Pb, Bi and Po, the cohesive energy is too high.", "The states at the Fermi level are averaged over about 0.1 eV.", "A label such as Se1 counts that element's sites, in the structure's order.", "The formation energy is relative to fcc Ce, rhombohedral Bi, O₂ molecules and trigonal Se.", "Our list of phases has no other structure of this formula, so none was compared.", "r²SCAN leaves the 4f electron of trivalent Ce at the Fermi level, which can make an insulator a metal. A partly filled 4f shell has several states in r²SCAN, and a calculation can end in one that is up to 0.1 eV per atom above the lowest.", "r²SCAN can give a metal moments that are too large, or that the real one lacks, and can choose the wrong order.", "The moment on Ce is the spin alone, without the orbital moment, which opposes the spin and is usually larger."], "caution": "Some of these results are doubtful; see the notes after them.", "structure": {"origin_choice": 2, "cell": {"a": 4.108, "c": 14.449}, "sites": [["Ce", "2c", 0.25, 0.25, 0.0826], ["Bi", "2c", 0.25, 0.25, 0.6297], ["O", "2a", 0.75, 0.25, 0], ["Se", "2c", 0.25, 0.25, 0.3934], ["Se", "2c", 0.25, 0.25, 0.8156]], "relaxed_in": "r²SCAN", "before_relaxation": {"source": "a calculated one from the Alexandria database", "space_group": "P4/nmm", "origin_choice": 2, "cell": {"a": 4.12, "c": 14.352}, "sites": [["Ce", "2c", 0.25, 0.25, 0.083], ["Bi", "2c", 0.25, 0.25, 0.624], ["O", "2a", 0.75, 0.25, 0], ["Se", "2c", 0.25, 0.25, 0.3956], ["Se", "2c", 0.25, 0.25, 0.8168]]}}, "values": {"formation_energy_eV_per_atom": -1.886, "energy_above_hull_meV_per_atom": 5, "cohesive_energy_eV_per_atom": 4.72, "band_gap_eV": 0.0, "states_at_fermi_level_per_eV_per_atom": 0.71, "unenhanced_sommerfeld_coefficient_mJ_per_K2_per_mol_of_atoms": 1.66, "density_g_per_cm3": 7.12, "volume_Å3_per_atom": 24.38, "magnetic_order": "antiferromagnetic", "kind_of_order_is_decided_in_this_method": false, "net_moment_μB_per_formula_unit": 0.0, "formation_energy_with_spin_orbit_eV_per_atom": -1.85, "band_gap_with_spin_orbit_eV": 0.0, "states_at_fermi_level_with_spin_orbit_per_eV_per_atom": 0.65, "dimensions_of_bonding": 2, "is_polar": false, "nearest_neighbours_Å": {"Ce–O": 2.38, "Bi–Se": 2.69}, "neighbours": {"Ce": "4 O at 2.38 Å and 4 Se at 3.26 Å [1 more Se at 3.86 Å]", "Bi": "6 Se (1 at 2.69, 4 at 2.92 and 1 at 3.42 Å)", "O": "4 Ce at 2.38 Å", "Se1": "5 Bi (4 at 2.92 and 1 at 3.42 Å)", "Se2": "1 Bi at 2.69 Å and 4 Ce at 3.26 Å"}, "shortest_distances_of_other_pairs_Å": {"Ce–Ce": 3.76}, "lowest_mixture_of_other_formulas": [{"formula": "Ce4O4Se3", "space_group": "Pbam", "share_of_atoms": 0.55, "formation_energy_eV_per_atom": -3.111, "structure_is_by_analogy": true}, {"formula": "Bi2Se3", "space_group": "R-3m", "share_of_atoms": 0.417, "formation_energy_eV_per_atom": -0.431, "structure_is_from": "the Materials Project"}, {"formula": "Bi", "share_of_atoms": 0.033}], "energy_above_that_mixture_meV_per_atom": 5}, "notes_on_the_results": {"notes": ["Through its 4 O and 4 Se, Ce shares faces with 4 Ce, edges with 4 Ce, and corners with 4 Ce and 4 Bi. Through its 6 Se, Bi shares edges with 8 Bi, and corners with 4 Ce and 4 Bi (Bi–Se–Bi 167°).", "The strongest bonds, judged by their lengths, form layers, and the shortest contact between those is Bi–Se at 3.42 Å.", "The Ce₄O₄Se₃ in the mixture lies 59 meV per atom below a measured form, which is in space group Amm2 (COD 4305044).", "The magnetic order is undecided, since the lowest states are too close to rank with confidence.", "In its magnetic order, a distortion strains the crystal by up to 1.0%, which is averaged out in the structure that is given."]}, "run_times": {"relaxation_and_ground_state": ["The learned potential PET-MAD, first guess at the structure, which DFT may not use (10 atoms): 9 s on 4 vCPUs (AMD EPYC).", "r²SCAN single point, 10 runs (10 atoms): from 46 s (36 k-points, spin-polarised) to 7.3 min (50 k-points, spin-polarised, light settings) on 4 vCPUs (Intel Xeon), summing to 25 min.", "r²SCAN single point, 6 runs (spin-polarised, light settings): from 29 s (20 atoms, 72 k-points) to 14 min (40 atoms, 54 k-points) on 16 vCPUs, summing to 20 min.", "r²SCAN relaxation, 7 runs (spin-polarised): from 2.6 min (10 atoms, 392 k-points, 4 steps) to 23 min (40 atoms, 40 k-points, 7 steps) on 16 vCPUs (Intel Xeon), summing to 63 min.", "r²SCAN relaxation, 3 runs (spin-polarised): from 33 min (40 atoms, 40 k-points, 6 steps) to 79 min (40 atoms, 108 k-points, 6 steps) on 32 vCPUs (Intel Xeon), summing to 2.6 h.", "r²SCAN relaxation, with its SCF unconverged (20 atoms, 84 k-points, spin-polarised): 2.9 min on 16 vCPUs (Intel Xeon).", "r²SCAN single point with band energies (20 atoms, 180 k-points, bands at 148 k-points, spin-polarised): 3.7 min on 16 vCPUs (Intel Xeon).", "r²SCAN single point with density of states (20 atoms, 42 k-points, 336-point k-mesh for the density of states, spin-polarised): 2.1 min on 16 vCPUs (Intel Xeon).", "r²SCAN+SOC single point with density of states (20 atoms, 42 k-points, 336-point k-mesh for the density of states): 38 min on 16 vCPUs (Intel Xeon).", "Together these used 119 vCPU-hours."]}}